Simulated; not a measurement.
{"formula": "Hf3Cu2Zn3", "space_group": "P-62m", "property": "electric field gradients and quadrupole couplings", "method": {"name": "r²SCAN", "program": "dft", "known_error": "In our tests on 74 crystals, 83 quadrupole couplings of various elements lay typically 10% from the measured ones, and within 25% four times in five, though small ones can be far off."}, "notes": ["The gradients are for atoms at rest. Vzz is the tensor's principal value of largest size. A coupling is the size of eQVzz/h, for the isotope's tabulated quadrupole moment Q (Stone, IAEA, INDC(NDS)-0833, 2021).", "Spin–orbit coupling is left out, which can move the gradients at and beside Hf. In our tests it moved some heavy elements' by next to nothing, and Bi's in Bi₂Se₃ by over half."], "caution": "Some of these results are doubtful; see the notes after them.", "values": {"sites": {"Hf": {"Vzz_1e21_V_per_m2": 20.6, "asymmetry": 0.57, "isotope": "177Hf", "quadrupole_coupling_size_MHz": 1677, "highest_NQR_line_MHz": 347}, "Cu": {"Vzz_1e21_V_per_m2": 0.1, "asymmetry": 0.0, "Vzz_axis": "along c", "isotope": "63Cu", "quadrupole_coupling_size_MHz": 0.552, "highest_NQR_line_MHz": 0.276}, "Zn": {"Vzz_1e21_V_per_m2": -3.91, "asymmetry": 0.65, "isotope": "67Zn", "quadrupole_coupling_size_MHz": 11.5, "highest_NQR_line_MHz": 3.23}}}, "structure": {"cell": {"a": 6.57, "c": 3.567}, "sites": [["Hf", "3f", 0.3999, 0, 0], ["Cu", "2d", "1/3", "2/3", 0.5], ["Zn", "3g", 0.7651, 0, 0.5]], "relaxed_in": "r²SCAN", "starting_structure": "a calculated one from the Alexandria database"}, "ground_state": {"method": "r²SCAN", "program": "dft", "energy_above_hull_meV_per_atom": 89, "magnetic_order": "none"}, "notes_on_the_results": {"notes": ["At Cu, a coarser mesh of k-points changes the gradient by 19%.", "By Löwdin's projections, Cu's d orbitals hold 9.62 electrons, and dxy + dx²−y² − (dxz + dyz)/2 − dz² is +0.01, with z along the axis of Vzz. These counts move charge from anions to cations, so they compare only between sites with like neighbours, and to about 0.03 electron. A positive imbalance makes Vzz more positive, but uneven p orbitals, which aren't counted, often outweigh it.", "At Hf and Zn, a coarser mesh of k-points may change the gradient by up to a quarter, or by 0.04 × 10²¹ V/m² where it is small."]}, "run_times": {"this_property": ["r²SCAN single point with electric field gradients (8 atoms, 3,887 k-points): 55 s on 16 vCPUs (AMD EPYC).", "r²SCAN single point with electric field gradients (8 atoms, 1,800 k-points): 69 s on 4 vCPUs (AMD EPYC).", "r²SCAN single point (8 atoms, 896 k-points): 50 s on 4 vCPUs (AMD EPYC).", "Together these used 23 vCPU-minutes."]}}